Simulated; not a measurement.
{"formula": "Ti3Co2Cu", "space_group": "P4/mmm", "property": "relaxed structure and formation energy", "method": {"name": "r²SCAN", "program": "dft", "known_error": "On magnetic metals in our tests, it missed measured formation enthalpies by 0.08 eV per atom and volumes by 2% on average. Its competing phases and elements may have used any of our builds. Put on one zero, their energies agreed within 0.13 meV per atom in nine of ten, but about one magnetic run in fifty ended in another state."}, "notes": ["A learned potential took the relaxation's first steps, and DFT finished it. No distortion of lower symmetry was looked for, except any that an order of spins or orbitals brings, so the crystal may be unstable against one.", "The hull is built from a list of measured and predicted phases of these elements, in the same method. Most of those were relaxed by a learned potential and then loosely by DFT, which in a few left the potential's cell as it was.", "In our tests the cohesive energies of 22 transition metals missed by 0.4 eV per atom on average, and a compound carries its elements' errors in proportion.", "The states at the Fermi level are averaged over about 0.1 eV.", "A label such as Ti1 counts that element's sites, in the structure's order.", "The formation energy is relative to ω-Ti (lower in r²SCAN than its usual form), ferromagnetic fcc Co (lower in r²SCAN than its usual form) and fcc Cu.", "Our list of phases has no other structure of this formula, so none was compared.", "r²SCAN puts the magnetic metals Cr, Fe and Co too low in energy beside many of their compounds, so one that has been made can seem unstable, most of all where that element is among its competing phases. In our tests, the formation energies of CoSb, Co₂P, Zr₂Co, HfCo₂, FeGe, FeSi and Cr₃Si lay about 0.1 to 0.2 eV per atom above measured ones, but those of Pt's alloys with Cr or Fe (CrPt₃, FePt, FePt₃ and Fe₃Pt) lay about as far below.", "r²SCAN can give a metal moments that are too large, or that the real one lacks, and can choose the wrong order."], "structure": {"cell": {"a": 3.015, "c": 9.049}, "sites": [["Ti", "1a", 0, 0, 0], ["Ti", "2g", 0, 0, 0.3276], ["Co", "2h", 0.5, 0.5, 0.1659], ["Cu", "1d", 0.5, 0.5, 0.5]], "relaxed_in": "r²SCAN", "before_relaxation": {"source": "a calculated one from the Alexandria database", "space_group": "P4/mmm", "cell": {"a": 2.987, "c": 9.137}, "sites": [["Ti", "1a", 0, 0, 0], ["Ti", "2g", 0, 0, 0.3216], ["Co", "2h", 0.5, 0.5, 0.161], ["Cu", "1d", 0.5, 0.5, 0.5]]}}, "values": {"formation_energy_eV_per_atom": -0.283, "energy_above_hull_meV_per_atom": 37, "cohesive_energy_eV_per_atom": 4.85, "band_gap_eV": 0.0, "states_at_fermi_level_per_eV_per_atom": 0.6, "unenhanced_sommerfeld_coefficient_mJ_per_K2_per_mol_of_atoms": 1.42, "density_g_per_cm3": 6.56, "volume_Å3_per_atom": 13.71, "magnetic_order": "ferromagnetic", "kind_of_order_is_decided_in_this_method": true, "net_moment_μB_per_formula_unit": 1.0, "dimensions_of_bonding": 3, "is_polar": false, "nearest_neighbours_Å": {"Ti–Co": 2.59, "Ti–Cu": 2.64}, "neighbours": {"Ti1": "8 Co at 2.61 Å and 6 Ti (2 at 2.96 and 4 at 3.01 Å)", "Ti2": "4 Co at 2.59 Å, 4 Cu at 2.64 Å and 6 Ti (1 at 2.96, 4 at 3.01 and 1 at 3.12 Å)", "Co": "8 Ti (4 at 2.59 and 4 at 2.61 Å), 5 Co (1 at 3.00 and 4 at 3.01 Å) and 1 Cu at 3.02 Å", "Cu": "8 Ti at 2.64 Å, 4 Cu at 3.01 Å and 2 Co at 3.02 Å"}, "lowest_mixture_of_other_formulas": [{"formula": "TiCo", "space_group": "Pm-3m", "share_of_atoms": 0.667, "formation_energy_eV_per_atom": -0.408, "structure_is_from": "the Materials Project"}, {"formula": "TiCu", "space_group": "P4/nmm", "share_of_atoms": 0.333, "formation_energy_eV_per_atom": -0.143, "structure_is_from": "the Materials Project"}], "energy_above_that_mixture_meV_per_atom": 37}, "run_times": {"relaxation_and_ground_state": ["The learned potential PET-OMat, first guess at the structure, which DFT may not use (6 atoms): 8 s on 4 vCPUs (Intel Xeon).", "r²SCAN single point, 2 runs (6 atoms, spin-polarised): 21 s (384 k-points, light settings) and 27 s (128 k-points) on 4 vCPUs (Intel Xeon).", "r²SCAN relaxation, 4 runs (spin-polarised): from 9 s (6 atoms, 486 k-points, 7 steps) to 2.0 min (24 atoms, 108 k-points, 8 steps) on 16 vCPUs (Intel Xeon), summing to 3.1 min.", "r²SCAN single point, 16 runs: from 8 s (6 atoms, 384 k-points, light settings) to 37 s (12 atoms, 200 k-points, spin-polarised, light settings) on 4 vCPUs (Intel Xeon), summing to 6.2 min.", "r²SCAN single point, 2 runs (spin-polarised): 16 s (12 atoms, 512 k-points) and 26 s (24 atoms, 96 k-points, light settings) on 16 vCPUs (Intel Xeon).", "r²SCAN single point with band energies (6 atoms, 1,024 k-points, bands at 247 k-points, spin-polarised): 9 s on 16 vCPUs (Intel Xeon).", "Together these used 91 vCPU-minutes."]}}